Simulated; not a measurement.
{"formula": "NbRuIr2", "space_group": "P4/mmm", "property": "relaxed structure and formation energy", "method": {"name": "r²SCAN", "program": "dft", "known_error": "On alloys and other crystals with few anions or none in our tests, it missed measured formation enthalpies by 0.05 eV per atom and volumes by 1.5% on average. Its competing phases and elements may have used any of our builds. Put on one zero, their energies agreed within 0.13 meV per atom in nine of ten, but about one magnetic run in fifty ended in another state."}, "notes": ["A learned potential took the relaxation's first steps, and DFT finished it. No distortion of lower symmetry was looked for, except any that an order of spins or orbitals brings, so the crystal may be unstable against one.", "The values with spin–orbit coupling rest on a further run, with no atom moved. All the others leave it out.", "The hull is built from a list of measured and predicted phases of these elements, in the same method. Most of those were relaxed by a learned potential and then loosely by DFT, which in a few left the potential's cell as it was.", "In our tests the cohesive energies of 22 transition metals missed by 0.4 eV per atom on average, and a compound carries its elements' errors in proportion.", "The states at the Fermi level are averaged over about 0.1 eV.", "The formation energy is relative to bcc Nb, hcp Ru and fcc Ir.", "Our list of phases has no other structure of this formula, so none was compared."], "values": {"formation_energy_eV_per_atom": -0.547, "energy_above_hull_meV_per_atom": 0, "cohesive_energy_eV_per_atom": 7.29, "band_gap_eV": 0.0, "states_at_fermi_level_per_eV_per_atom": 0.66, "unenhanced_sommerfeld_coefficient_mJ_per_K2_per_mol_of_atoms": 1.55, "density_g_per_cm3": 16.34, "volume_Å3_per_atom": 14.7, "magnetic_order": "none", "formation_energy_with_spin_orbit_eV_per_atom": -0.547, "band_gap_with_spin_orbit_eV": 0.0, "states_at_fermi_level_with_spin_orbit_per_eV_per_atom": 0.66, "dimensions_of_bonding": 3, "is_polar": false, "nearest_neighbours_Å": {"Ir–Ir": 2.74, "Nb–Ru": 2.74}, "neighbours": {"Nb": "4 Ru at 2.74 Å and 8 Ir at 2.75 Å [cuboctahedron]", "Ru": "4 Nb at 2.74 Å and 8 Ir at 2.75 Å [cuboctahedron]", "Ir": "4 Ir at 2.74 Å, 4 Nb at 2.75 Å and 4 Ru at 2.75 Å [cuboctahedron]"}, "shortest_distances_of_other_pairs_Å": {"Nb–Nb": 3.88, "Ru–Ru": 3.88}, "lowest_mixture_of_other_formulas": [{"formula": "Nb4Ru5Ir7", "space_group": "Pm", "share_of_atoms": 0.8, "formation_energy_eV_per_atom": -0.493, "structure_is_from": "our own calculations"}, {"formula": "NbIr3", "space_group": "P6_3/mmc", "share_of_atoms": 0.2, "formation_energy_eV_per_atom": -0.687, "structure_is_by_analogy": true}], "energy_above_that_mixture_meV_per_atom": -15}, "structure": {"cell": {"a": 3.881, "c": 3.904}, "sites": [["Nb", "1a", 0, 0, 0], ["Ru", "1c", 0.5, 0.5, 0], ["Ir", "2e", 0, 0.5, 0.5]], "relaxed_in": "r²SCAN", "before_relaxation": {"source": "a calculated one from the Open Quantum Materials Database", "space_group": "P4/mmm", "cell": {"a": 3.899, "c": 3.934}, "sites": [["Nb", "1a", 0, 0, 0], ["Ru", "1c", 0.5, 0.5, 0], ["Ir", "2e", 0, 0.5, 0.5]]}}, "notes_on_the_results": {"notes": ["The NbIr₃ in the mixture lies 9 meV per atom below a measured form, which is in space group Pm-3m (COD 1538111).", "The relaxed crystal is itself among the listed phases, one from OQMD.", "No lower state came from starting with parallel or opposed spins."]}, "run_times": {"relaxation_and_ground_state": ["The learned potential PET-MAD, first guess at the structure, which DFT may not use (4 atoms): 11 s on 4 vCPUs (Intel Xeon).", "r²SCAN single point, 11 runs: from 5 s (4 atoms, 588 k-points, light settings) to 19 s (8 atoms, 384 k-points, spin-polarised, light settings) on 4 vCPUs (AMD EPYC), summing to 1.8 min.", "r²SCAN relaxation (4 atoms, 600 k-points, 5 steps): 9 s on 4 vCPUs (AMD EPYC).", "r²SCAN relaxation (4 atoms, 3,456 k-points, 4 steps): 8 s on 16 vCPUs (AMD EPYC).", "r²SCAN single point with band energies (4 atoms, 686 k-points, bands at 333 k-points): 12 s on 4 vCPUs (AMD EPYC).", "r²SCAN single point with density of states (4 atoms, 2,662 k-points): 11 s on 4 vCPUs (AMD EPYC).", "r²SCAN+SOC single point with density of states (4 atoms, 2,662 k-points): 15 s on 16 vCPUs (AMD EPYC).", "Together these used 16 vCPU-minutes."]}}